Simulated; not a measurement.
{"formula": "Ba4RhO", "space_group": "P2/m", "property": "one free layer's structure and bands, and the energy to peel it off the crystal", "method": {"name": "r²SCAN+rVV10", "program": "dft", "known_error": "Layers with moments or a Hubbard U are all but untested against measurement, and in our tests of r²SCAN+rVV10 on others its exfoliation energies lay within the wide scatter of measurements for three crystals and 35% under the one measurement for a fourth, and of gapless layers only graphene has been compared, whose work function it put 0.3 eV too low."}, "notes": ["The layer's values leave out spin–orbit coupling.", "r²SCAN can give a metal moments that the real one lacks, so the layer's may be false, and so may the bands that it has with them.", "The layer was relaxed with about 14 Å of vacuum between its images, keeping its symmetry, and wasn't tested for distortions or unstable vibrations. Its cell is converged to about 0.3% by its stress, with any steps made between relaxations in fixed cells.", "The space group and the ground state are the bulk crystal's, as are the sizes of the errors in the later notes, though their warnings about the method hold for the layer too."], "caution": "Some of these results are doubtful; see the notes after them.", "structure": {"free_layer": {"layer_group_in_its_standard_setting": "p2/m11", "cell": {"a": 4.303, "b": 7.204, "gamma": 90.0}, "columns": ["element", "x", "y", "height_Å"], "atoms": [["Ba", 0.5, 0.796, -1.603], ["Ba", 0.0, 0.3404, -1.479], ["Ba", 0.0, 0.6595, 1.479], ["Ba", 0.5, 0.204, 1.603], ["Rh", 0.0, 0.0, 0.0], ["O", 0.5, 0.5, 0.0]], "relaxed_in": "r²SCAN+rVV10"}, "bulk_crystal": {"cell": {"a": 7.406, "b": 4.24, "c": 7.269, "beta": 95.11}, "sites": [["Ba", "2m", 0.2002, 0, 0.3617], ["Ba", "2n", 0.2194, 0.5, 0.8208], ["Rh", "1a", 0, 0, 0], ["O", "1f", 0, 0.5, 0.5]], "relaxed_in": "r²SCAN+rVV10", "starting_structure": "a calculated one from the Alexandria database"}}, "values": {"exfoliation_energy_meV_per_Å2": 42.5, "exfoliation_energy_meV_per_atom": 218, "exfoliation_energy_from_a_better_stacking_meV_per_Å2": 43.6, "layer_band_gap_eV": 0.0, "layer_states_at_fermi_level_per_eV_per_atom": 0.75, "layer_work_function_eV": 2.89, "layer_magnetic_order": "ferromagnetic", "layer_net_moment_μB_per_formula_unit": 1.01, "layer_thickness_between_outermost_nuclei_Å": 3.21, "layer_strain_when_freed_percent": {"least": -0.9, "greatest": 1.5}, "layer_spacing_in_the_crystal_Å": 7.38, "shortest_contact_between_layers_Å": 4.7}, "ground_state": {"method": "r²SCAN+rVV10", "program": "dft", "energy_above_hull_meV_per_atom": 67, "magnetic_order": "none"}, "notes_on_the_results": {"notes": ["Those differ slightly, which adds to the error of any difference between the runs, and can by itself fail a check.", "By an estimate from runs of rigid layers, the crystal would gain 1.1 meV/Å² by sliding its layers to another stacking.", "Unlike the crystal, the free layer has moments, from a start with parallel spins, which alone was tried.", "The shortest contact between the crystal's layers is Ba–Ba, which may be partly a chemical bond, unlike those in the van der Waals crystals of our tests."]}, "run_times": {"this_property": ["r²SCAN+rVV10 single point, 7 runs (6 atoms, 936 k-points): 9 to 52 s each on 16 vCPUs, summing to 4.1 min.", "r²SCAN+rVV10 single point (6 atoms, 104 k-points, cell with vacuum): 75 s on 4 vCPUs (Intel Xeon).", "r²SCAN+rVV10 single point, 3 runs (6 atoms, 104 k-points, spin-polarised, cell with vacuum): 28 s to 6.7 min each on 16 vCPUs, summing to 14 min.", "r²SCAN+rVV10 relaxation in a fixed cell, 4 runs (6 atoms, 104 k-points, spin-polarised, cell with vacuum): from 60 s to 2.2 min (both of those: 3 steps) on 16 vCPUs, summing to 6.5 min.", "r²SCAN+rVV10 single point with band energies (6 atoms, 104 k-points, bands at 150 k-points, spin-polarised, cell with vacuum): 1.7 min on 16 vCPUs (Intel Xeon).", "Together these used 7.0 vCPU-hours."]}}